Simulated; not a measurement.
{"formula": "C21H28Cl6O3", "space_group": "P1", "property": "orbital make-up of the electronic states", "method": {"name": "r²SCAN+rVV10, with Löwdin's projections of the states", "program": "our DFT code", "known_error": "In our tests on 61 crystals, our DFT code and VASP agreed within 0.05 eV on a centre and 1 point on a share nine times in ten, but another choice of orbitals often changes a share by 10 to 60% of itself, and typically moves a centre by 0.1 eV, or by 0.3 for an early metal's d and 0.7 for a metal's p."}, "notes": ["Our DFT code projects the states on free atoms' orbitals, made orthogonal by Löwdin's method, and our own script averages over energy, so counts and shares are approximate.", "A shell's centre is the mean energy of the middle 80% of its filled states, over all its element's atoms, and its marks are the means around their 10% and 90% points. Its count includes its share of the bonds, so a formally empty shell has one too.", "What a shell has below the lowest energy that is counted, as in the 2s bands of N, O and F, is left out, so its count can be short.", "Energies are from the valence-band top, and states are counted down to −12 eV. A shell may have gaps between its marks, so its centre is a mean and needn't be a level. Weight in a distant band can pull a mark far out, and the centre too.", "The shares of the highest filled and the lowest empty state are means over any states that are degenerate with them. Those within 0.3 eV can differ, since a flatter band nearby can outweigh that state.", "The remaining notes are on the crystal's structure and ground state.", "In a crystal of molecules, the gap in r²SCAN+rVV10 was typically 35 to 45% narrower than by G₀W₀ in our tests."], "caution": "Some of these results are doubtful; see the notes after them.", "structure": {"cell": {"a": 6.197, "b": 9.194, "c": 11, "alpha": 104.93, "beta": 94.43, "gamma": 107.86}, "sites": [["C", "1a", 0, 0, 0], ["C", "1a", 0.0016, 0.9628, 0.2088], ["C", "1a", 0.0363, 0.1347, 0.6973], ["C", "1a", 0.0351, 0.5388, 0.8381], ["C", "1a", 0.0608, 0.6385, 0.3743], ["C", "1a", 0.1145, 0.0865, 0.8103], ["C", "1a", 0.1242, 0.2873, 0.5456], ["C", "1a", 0.171, 0.2873, 0.1477], ["C", "1a", 0.1942, 0.2416, 0.6482], ["C", "1a", 0.2145, 0.1313, 0.0875], ["C", "1a", 0.2477, 0.0526, 0.1919], ["C", "1a", 0.3383, 0.2079, 0.8943], ["C", "1a", 0.4081, 0.1593, 0.01], ["C", "1a", 0.4976, 0.4731, 0.558], ["C", "1a", 0.6232, 0.9568, 0.6846], ["C", "1a", 0.7151, 0.9078, 0.7948], ["C", "1a", 0.7352, 0.1222, 0.5371], ["C", "1a", 0.8046, 0.0738, 0.6398], ["C", "1a", 0.8379, 0.956, 0.0929], ["C", "1a", 0.8911, 0.2277, 0.4889], ["C", "1a", 0.916, 0.0441, 0.8856], ["H", "1a", 0.0237, 0.4151, 0.797], ["H", "1a", 0.0454, 0.2731, 0.2119], ["H", "1a", 0.0622, 0.5471, 0.4201], ["H", "1a", 0.0543, 0.896, 0.9615], ["H", "1a", 0.1086, 0.335, 0.0766], ["H", "1a", 0.1497, 0.9742, 0.773], ["H", "1a", 0.3311, 0.3788, 0.2031], ["H", "1a", 0.321, 0.3264, 0.9253], ["H", "1a", 0.3141, 0.2355, 0.3481], ["H", "1a", 0.3379, 0.9683, 0.1592], ["H", "1a", 0.3739, 0.2898, 0.6914], ["H", "1a", 0.4455, 0.0478, 0.9767], ["H", "1a", 0.4775, 0.2205, 0.8385], ["H", "1a", 0.4977, 0.5449, 0.6541], ["H", "1a", 0.4915, 0.0097, 0.7118], ["H", "1a", 0.5668, 0.2501, 0.0686], ["H", "1a", 0.5338, 0.8508, 0.6032], ["H", "1a", 0.5802, 0.5505, 0.5027], ["H", "1a", 0.5898, 0.3904, 0.5639], ["H", "1a", 0.5552, 0.0755, 0.4927], ["H", "1a", 0.5758, 0.8643, 0.8456], ["H", "1a", 0.6671, 0.2291, 0.3562], ["H", "1a", 0.7058, 0.8385, 0.0524], ["H", "1a", 0.7503, 0.0434, 0.1194], ["H", "1a", 0.7762, 0.8078, 0.7577], ["H", "1a", 0.8618, 0.149, 0.9188], ["H", "1a", 0.9642, 0.0245, 0.2992], ["H", "1a", 0.9878, 0.8432, 0.2127], ["O", "1a", 0.2672, 0.3895, 0.4913], ["O", "1a", 0.3886, 0.1605, 0.3094], ["O", "1a", 0.8345, 0.279, 0.3905], ["Cl", "1a", 0.0104, 0.7996, 0.4835], ["Cl", "1a", 0.0838, 0.6352, 0.7174], ["Cl", "1a", 0.2669, 0.6302, 0.9681], ["Cl", "1a", 0.3327, 0.7069, 0.3276], ["Cl", "1a", 0.774, 0.5416, 0.8913], ["Cl", "1a", 0.836, 0.5478, 0.2406]], "relaxed_in": "r²SCAN+rVV10", "starting_structure": "a measured one from the Crystallography Open Database"}, "values": {"filled_shells": {"C 2p": {"electrons_per_atom": 2.8, "centre_eV": -5.11, "lower_mark_eV": -8.9, "upper_mark_eV": -1.8}, "H 1s": {"electrons_per_atom": 0.7, "centre_eV": -5.4, "lower_mark_eV": -9.9, "upper_mark_eV": -2.4}, "O 2p": {"electrons_per_atom": 4.5, "centre_eV": -4.93, "lower_mark_eV": -9.0, "upper_mark_eV": -1.5}, "Cl 3p": {"electrons_per_atom": 5.1, "centre_eV": -4.01, "lower_mark_eV": -7.5, "upper_mark_eV": -2.6}}, "shares_within_0.3_eV_of_the_valence_band_top_percent": {"C 2p": 66, "O 2p": 26, "H 1s": 5, "Cl 3p": 1, "the rest": 2}, "shares_within_0.3_eV_of_the_conduction_band_bottom_percent": {"Cl 3p": 43, "C 2p": 12, "H 1s": 2, "the rest": 43}, "shares_of_the_highest_filled_state_percent": {"C 2p": 67, "O 2p": 25, "H 1s": 5, "Cl 3p": 1, "the rest": 2}, "shares_of_the_lowest_empty_state_percent": {"Cl 3p": 43, "C 2p": 12, "H 1s": 2, "the rest": 43}}, "ground_state": {"method": "r²SCAN+rVV10", "program": "our DFT code", "energy_above_hull_meV_per_atom": 166, "magnetic_order": "none"}, "notes_on_the_results": {"notes": ["The rest of the states lies in shells that aren't named, such as most elements' outer s, or in no orbital, as between the atoms. At the conduction-band bottom it is so large that the named shells are a poor description."]}, "run_times": {"this_property": ["Our DFT code, r²SCAN+rVV10 single point with density of states (58 atoms, 45 k-points, 420-point k-mesh for the density of states): 4.2 min on 16 vCPUs (AMD EPYC)."]}}